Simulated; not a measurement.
{"material": "amorphous Al₇₂B₂₈ oxynitride with 36% N", "family": "silicate glasses and oxynitrides", "design": {"base": "Al", "second": "B", "second_percent": 28, "third": null, "third_percent": 0, "fourth": null, "fourth_percent": 0, "nitrogen": 36}, "nominal_atomic_percent": {"Al": 31.7, "B": 12.33, "N": 20.15, "O": 35.82}, "method": "One cell of this glass, which learned potentials quenched from the melt and DFT then relaxed. One cell's values scatter about the glass's. Springs kept the hot anions from pairing. So fast a quench leaves more disorder than a real glass has, and the composition may really crystallise or unmix. VASP then calculated the cells in r²SCAN+rVV10 at one k-point, without spin. A cell counts as relaxed if no force is over 0.15 eV/Å. A learned potential proposes how the ions follow a strain or a field, and directions in which it slides are pinned. That can leave one cell's modulus a fifth too high. The moduli are Voigt's averages, an upper bound. Neighbours are counted within 1.32 times the cation's usual distance to its three nearest anions, and their means are over the cations. The mean bond length averages each kind of bond's median. The formation energy is from the elements' crystals and molecules, whose runs had their own cutoff and k-meshes, with no correction. The electrons' responses are plain r²SCAN's. The spectrum is of independent electrons on a finer mesh, with the empty bands raised by HSE06's shift. Tauc's line is fitted where α is 30,000 to 200,000 per cm, and no gap is given where it ends well below the cells' lowest transitions. The index is at 633 nm, from ε∞ in a finite field, with that spectrum's dispersion.", "check_against_measurements": {"summary": "Against measurements on dense films and bulk glasses of oxides and oxynitrides, this method's mean error, and its root-mean-square error in a change, were: density 1% low and 5% (45 cases); Young's modulus 18% low and 21% (29 cases); index 1% high and 3% (34 cases); dielectric constant κ 3% low and 37% (76 cases); Tauc gap 13% low and 23% (31 cases, and 1 with no value). Over amorphous materials of all sorts, they were 1% high and 2% for 50 bond lengths, and 1% high and 13% for 53 coordination numbers. No formation energy or thermal conductivity was compared.", "properties": {"density": {"bar": "met", "least_change_taken_as_resolved": "12%"}, "Young's modulus": {"bar": "missed, with an error in a change of 21% (23% among films), against a bar of 11% and 64% for predicting no change", "least_change_taken_as_resolved": "26%"}, "refractive index": {"bar": "missed, with an error in a change of 4.1% among films, against a bar of 3.5% and 19% for predicting no change", "least_change_taken_as_resolved": "7%"}, "dielectric constant κ": {"bar": "missed, with an error in a change of 37% (45% among films), against a bar of 15% and 90% for predicting no change", "least_change_taken_as_resolved": "57%"}, "Tauc gap": {"bar": "missed, with an error in a change of 23%, against a bar of 9% and 39% for predicting no change", "least_change_taken_as_resolved": "26%"}, "mean bond length": {"bar": "missed, with an error in a change of 2.7% among films, against a bar of 2% and 22% for predicting no change", "least_change_taken_as_resolved": "4%"}, "mean coordination number": {"bar": "missed, with an error in a change of 13% (15% among films), against a bar of 10% and 69% for predicting no change", "least_change_taken_as_resolved": "17%"}}}, "caution": "Some of these results are doubtful; see the notes after them.", "atoms_in_the_cell": {"Al": 32, "B": 12, "N": 20, "O": 36}, "density_g_per_cm3": 2.989, "youngs_modulus_gpa": 172.762, "mean_coordination": 4.136, "mean_bond_length_angstrom": 1.771, "formation_energy_ev_per_atom": -2.333, "static_dielectric_constant": 8.174, "refractive_index": 1.806, "tauc_gap_ev": 4.97, "bulk_modulus_gpa": 117.074, "shear_modulus_gpa": 68.882, "electronic_dielectric_constant": 3.19, "hse06_gap_between_levels_at_gamma_ev": 4.131, "failures": [], "structure_from_the_learned_potential": {"cubic_cell_side_angstrom": 10.104, "positions_angstrom": {"Al": [[1.981, 9.6, 6.08], [6.419, 7.733, 6.24], [5.078, 5.45, 5.284], [9.767, 1.522, 2.022], [10.024, 4.292, 5.636], [5.202, 6.403, 2.238], [2.4, 4.912, 7.335], [1.466, 9.884, 0.672], [8.644, 9.059, 0.012], [9.649, 6.417, 9.115], [2.723, 1.626, 8.159], [3.228, 4.279, 9.739], [9.174, 3.86, 8.413], [8.148, 5.723, 4.374], [2.486, 7.598, 8.877], [0.315, 6.762, 6.629], [7.219, 2.866, 5.912], [5.136, 6.333, 9.289], [7.197, 5.353, 7.302], [7.83, 6.27, 1.355], [2.753, 1.147, 3.235], [4.509, 1.475, 5.036], [0.133, 0.842, 8.28], [7.58, 3.405, 2.671], [7.531, 1.141, 9.106], [7.839, 0.479, 4.125], [3.986, 8.498, 4.152], [6.525, 4.22, 0.219], [0.926, 6.907, 3.606], [6.135, 9.435, 1.632], [4.582, 9.229, 8.216], [3.125, 8.166, 1.798]], "B": [[3.337, 7.431, 6.343], [5.069, 1.574, 7.801], [6.428, 0.537, 6.535], [0.248, 1.807, 4.547], [4.612, 3.551, 6.524], [2.405, 5.379, 1.773], [5.917, 2.05, 1.342], [9.582, 4.099, 0.775], [9.439, 8.553, 4.857], [4.77, 3.552, 3.067], [7.662, 8.085, 3.603], [9.24, 9.15, 2.46]], "N": [[4.322, 0.828, 8.735], [9.952, 8.477, 3.482], [7.442, 6.782, 3.085], [7.965, 8.544, 5.023], [3.088, 8.564, 7.244], [6.454, 1.117, 5.188], [5.906, 4.059, 6.321], [4.57, 7.305, 5.517], [7.748, 9.256, 2.686], [4.909, 8.293, 2.502], [4.211, 2.193, 6.77], [3.945, 2.546, 3.655], [6.559, 1.523, 7.582], [8.318, 4.496, 1.427], [6.156, 6.116, 0.706], [10.072, 4.783, 9.72], [5.79, 3.332, 2.034], [9.787, 9.882, 1.288], [9.918, 5.977, 4.868], [3.284, 0.051, 4.758]], "O": [[2.675, 4.158, 1.248], [7.479, 4.42, 8.793], [4.938, 4.41, 9.425], [1.495, 0.861, 9.425], [0.352, 8.572, 5.864], [8.815, 7.346, 0.293], [6.929, 6.137, 5.585], [8.952, 9.8, 8.574], [7.001, 9.693, 0.038], [8.606, 3.768, 6.64], [6.062, 6.707, 7.798], [4.35, 7.968, 9.425], [1.996, 8.242, 0.375], [7.82, 3.928, 4.321], [0.803, 7.36, 8.325], [2.265, 6.553, 6.227], [8.763, 6.399, 7.527], [5.989, 9.356, 6.926], [2.49, 3.366, 8.443], [3.445, 6.338, 1.579], [6.729, 2.261, 0.207], [5.455, 0.903, 1.816], [2.482, 7.785, 3.509], [1.247, 5.727, 2.363], [1.407, 0.895, 7.008], [3.665, 4.517, 6.174], [9.27, 1.123, 5.031], [9.091, 2.113, 8.691], [8.191, 1.748, 2.79], [0.048, 2.911, 1.168], [0.739, 2.947, 5.014], [3.034, 5.862, 8.776], [0.692, 4.838, 7.106], [2.685, 10.101, 1.893], [0.898, 1.329, 3.363], [4.888, 4.986, 3.528]]}}, "structure_relaxed_by_dft": {"cubic_cell_side_angstrom": 10.091, "positions_angstrom": {"Al": [[1.976, 9.586, 6.066], [6.407, 7.721, 6.241], [5.072, 5.445, 5.284], [9.761, 1.527, 2.018], [10.003, 4.288, 5.63], [5.224, 6.4, 2.243], [2.384, 4.908, 7.325], [1.467, 9.872, 0.666], [8.628, 9.051, 10.09], [9.641, 6.423, 9.118], [2.737, 1.626, 8.125], [3.228, 4.256, 9.72], [9.2, 3.883, 8.386], [8.115, 5.707, 4.362], [2.484, 7.589, 8.875], [0.303, 6.768, 6.625], [7.197, 2.852, 5.923], [5.111, 6.314, 9.28], [7.184, 5.339, 7.296], [7.816, 6.265, 1.354], [2.747, 1.146, 3.232], [4.496, 1.469, 5.028], [0.145, 0.855, 8.254], [7.575, 3.396, 2.664], [7.548, 1.156, 9.086], [7.824, 0.481, 4.115], [3.98, 8.486, 4.14], [6.527, 4.218, 0.207], [0.928, 6.885, 3.604], [6.117, 9.429, 1.615], [4.583, 9.219, 8.225], [3.125, 8.146, 1.79]], "B": [[3.325, 7.42, 6.34], [5.081, 1.582, 7.795], [6.429, 0.528, 6.523], [0.244, 1.799, 4.56], [4.599, 3.551, 6.52], [2.424, 5.352, 1.781], [5.908, 2.048, 1.324], [9.599, 4.107, 0.785], [9.403, 8.535, 4.843], [4.759, 3.546, 3.055], [7.628, 8.073, 3.59], [9.217, 9.135, 2.448]], "N": [[4.334, 0.835, 8.725], [9.914, 8.432, 3.463], [7.388, 6.768, 3.08], [7.924, 8.535, 5.013], [3.087, 8.553, 7.244], [6.427, 1.105, 5.171], [5.892, 4.059, 6.333], [4.555, 7.293, 5.509], [7.723, 9.24, 2.675], [4.905, 8.286, 2.502], [4.206, 2.187, 6.76], [3.939, 2.545, 3.654], [6.579, 1.529, 7.554], [8.328, 4.501, 1.44], [6.151, 6.106, 0.692], [10.077, 4.791, 9.716], [5.785, 3.323, 2.026], [9.769, 9.878, 1.281], [9.888, 5.971, 4.866], [3.276, 0.048, 4.753]], "O": [[2.711, 4.127, 1.259], [7.494, 4.421, 8.786], [4.936, 4.391, 9.4], [1.51, 0.845, 9.394], [0.347, 8.559, 5.844], [8.805, 7.344, 0.309], [6.919, 6.129, 5.588], [8.947, 9.801, 8.556], [6.988, 9.687, 0.024], [8.579, 3.782, 6.626], [6.04, 6.691, 7.789], [4.336, 7.959, 9.43], [1.98, 8.221, 0.385], [7.787, 3.918, 4.317], [0.804, 7.356, 8.316], [2.242, 6.544, 6.223], [8.748, 6.401, 7.53], [5.983, 9.337, 6.936], [2.479, 3.36, 8.42], [3.457, 6.322, 1.576], [6.747, 2.268, 0.201], [5.419, 0.901, 1.77], [2.478, 7.772, 3.501], [1.263, 5.694, 2.375], [1.414, 0.9, 6.981], [3.651, 4.523, 6.17], [9.248, 1.113, 5.039], [9.104, 2.133, 8.662], [8.186, 1.743, 2.787], [0.078, 2.908, 1.169], [0.74, 2.935, 5.038], [3.036, 5.853, 8.765], [0.668, 4.818, 7.118], [2.68, 10.084, 1.893], [0.892, 1.329, 3.368], [4.887, 4.984, 3.526]]}}, "notes_on_the_results": {"known_limit": "Over the 6 cells of amorphous Al₇₂B₂₈ oxynitride with 36% N, 6 of the 74 B atoms have only two neighbours. The learned potential's fast quench often leaves such atoms, so boron's coordination here, and the properties that depend on it, needn't be a real glass's."}, "run_times": ["melt and quench on the learned potential PET-MAD-S 1.6 (with VASP's single points, to correct its pressure), 6 runs (100 to 102 atoms): 5,581 to 6,605 s each on 4 vCPUs (AMD EPYC).", "r²SCAN+rVV10 relaxation in VASP, 6 runs (100 to 102 atoms): 200 to 619 s each on 16 vCPUs (AMD EPYC).", "r²SCAN response to a field in VASP, 4 runs (100 to 102 atoms): 495 to 832 s each on 16 vCPUs (AMD EPYC).", "r²SCAN+rVV10 force constants in VASP, 4 runs (100 to 102 atoms): 361 to 624 s each on 16 vCPUs (AMD EPYC).", "r²SCAN+rVV10 elastic constants in VASP, 6 runs (100 to 102 atoms): 476 to 807 s each on 16 vCPUs (AMD EPYC).", "HSE06 levels in VASP, 4 runs (100 to 102 atoms): 80 to 130 s each on 16 vCPUs (AMD EPYC).", "r²SCAN optical spectrum in VASP, 4 runs (100 to 102 atoms): 255 to 586 s each on 16 vCPUs (AMD EPYC)."]}